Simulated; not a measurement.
{"series": "Sharp joins with Zr3Al(111)", "what_changes": "the other conductor, and with it the match of the lattices", "about": "These values are gathered from the members' own records, and the series may have further members that aren't given here. A pair of members is compared in the methods that have both. The methods disagree on it if two put it in opposite orders, each by more than any stated margin, and it's otherwise too close to tell if one is within that margin. Signs are counted likewise. A percentage is null where the mean size is within the margin. Agreement between methods doesn't show that they're right.", "quantities": [{"quantity": "the specific resistance at 300 K, in fΩ m²", "methods_and_checks": ["Landauer transmission at zero bias between perfect leads, by plane-wave DFT, with every method on one structure. The value is 1/G − (1/G₁ + 1/G₂)/2, where G₁ and G₂ are the ballistic conductances of the two leads alone. This method missed its lab check. On sharp joins of 27 pairs of elemental metals, the main method differed from the resistances measured in cold, mostly sputtered multilayers by a factor of 1.8 on average, with 16 too high, and several off by over threefold. A magnet counted by a quarter of the sum of its two spins' resistances. Without the 4 pairs that mix most in those samples the mean factor was 1.6. Where two pairs' measurements differ by over 75%, it ordered them rightly 83% of the time. Through a layer of h-BN it was many orders of magnitude under the one measurement, whose transferred sheet may not have been in clean contact. We found no usable measurement for a conducting liner, a residue or a compound's join."], "members": [{"member": "Cu(111)", "note": "19:3 cells of Cu:Zr3Al, with their closest rows 7° apart and strains of up to 1.4%.", "r²SCAN": 1.72, "PBEsol": 1.66, "LAK": 1.77}, {"member": "Mo(110)", "note": "18:4 cells of Mo:Zr3Al, with their closest rows 0° apart and strains of up to 2.3%.", "r²SCAN": 1.79, "PBEsol": 1.76, "LAK": 1.84}, {"member": "Ru(0001)", "note": "16:3 cells of Ru:Zr3Al, with their closest rows 30° apart and strains of up to 0.4%. Other forms, in r²SCAN: 1.76 (0.01 J/m² higher).", "r²SCAN": 1.72, "PBEsol": 1.72, "LAK": 1.71}], "agreement": {"margin": 0.02, "all methods": {"on_each_member's_sign": {"agree": 3, "disagree": 0}, "on_each_pair's_order": {"agree": 2, "disagree": 1}}, "PBEsol against r²SCAN": {"on_each_member's_sign": {"agree": 3, "disagree": 0}, "on_each_pair's_order": {"agree": 2, "disagree": 0, "too_close_to_tell": 1}, "mean_difference": -0.03, "mean_absolute_difference_as_percent_of_the_mean_size": 1.7, "mean_absolute_difference_in_changes_between_members_as_percent_of_their_mean_size": 85.7}, "LAK against r²SCAN": {"on_each_member's_sign": {"agree": 3, "disagree": 0}, "on_each_pair's_order": {"agree": 2, "disagree": 0, "too_close_to_tell": 1}, "mean_difference": 0.03, "mean_absolute_difference_as_percent_of_the_mean_size": 2.1, "mean_absolute_difference_in_changes_between_members_as_percent_of_their_mean_size": 85.7}}}, {"quantity": "the work of adhesion (the least, where several interfaces were parted), in J/m²", "methods_and_checks": ["Plane-wave DFT, at 0 K, with the other methods as single points. Works of adhesion missed our lab check, on 12 similar pairs, nearly all with Cu. Clean cells at 0 K differed from the measurements, most of which were made hot, by 99% of their size on average (10 too high)."], "members": [{"member": "Cu(111)", "note": "19:3 cells of Cu:Zr3Al, with their closest rows 7° apart and strains of up to 1.4%.", "r²SCAN": 3.1, "PBEsol": 3.31, "RPBE": 2.51}, {"member": "Mo(110)", "note": "18:4 cells of Mo:Zr3Al, with their closest rows 0° apart and strains of up to 2.3%.", "r²SCAN": 4.21, "PBEsol": 4.47, "RPBE": 3.7}, {"member": "Ru(0001)", "note": "16:3 cells of Ru:Zr3Al, with their closest rows 30° apart and strains of up to 0.4%.", "r²SCAN": 4.34, "PBEsol": 4.58, "RPBE": 3.74}], "agreement": {"margin": 0.05, "all methods": {"on_each_member's_sign": {"agree": 3, "disagree": 0}, "on_each_pair's_order": {"agree": 2, "disagree": 0, "too_close_to_tell": 1}}, "PBEsol against r²SCAN": {"on_each_member's_sign": {"agree": 3, "disagree": 0}, "on_each_pair's_order": {"agree": 3, "disagree": 0}, "mean_difference": 0.237, "mean_absolute_difference_as_percent_of_the_mean_size": 6.1, "mean_absolute_difference_in_changes_between_members_as_percent_of_their_mean_size": 4.0}, "RPBE against r²SCAN": {"on_each_member's_sign": {"agree": 3, "disagree": 0}, "on_each_pair's_order": {"agree": 2, "disagree": 0, "too_close_to_tell": 1}, "mean_difference": -0.567, "mean_absolute_difference_as_percent_of_the_mean_size": 14.6, "mean_absolute_difference_in_changes_between_members_as_percent_of_their_mean_size": 7.3}}}]}